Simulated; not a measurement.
{"formula": "C16H8F3NS3", "space_group": "P-1", "property": "effective masses", "method": {"name": "r²SCAN+rVV10 without spin–orbit coupling or phonons, as the bare bands' conductivity masses, averaged over each edge's carriers at 300 K", "program": "The DFT code and BoltzTraP2 26.3.1"}, "notes": ["A carrier's mass is the harmonic mean over directions.", "The distance to the next band is the least at one k-point, among the states within 0.1 eV of the edge.", "A density-of-states mass gives the effective density of states at 300 K, and can lie under the conductivity mass where a band isn't parabolic.", "Values are capped at 50 mₑ. A heavier mass is only rough, and the interpolation's noise can make it far too light.", "Coordinates of k are in the reciprocal axes of the conventional cell."], "caution": "The crystal's structure or ground state is in some doubt; see the notes after the results.", "values": {"electron_mass_mₑ": 4.5, "electron_masses_by_direction_mₑ": {"at 27° from [101]": 2.4, "at 28° from [10−1]": 4.1, "normal to the ac plane": "over 50"}, "electron_density_of_states_mass_mₑ": 3.8, "effective_density_of_conduction_states_at_300_K_per_cm3": 1.8e+20, "conduction_bottom_at": "zone-boundary point k = (0, 0.5, 0.5)", "distance_to_the_next_conduction_band_eV": 0.29, "hole_mass_mₑ": 4.4, "hole_masses_by_direction_mₑ": {"along a": 1.5, "along c": 32, "normal to the ac plane": "over 50"}, "hole_density_of_states_mass_mₑ": 6.7, "effective_density_of_valence_states_at_300_K_per_cm3": 4.4e+20, "valence_top_at": "zone-boundary point k = (0.5, 0.5, 0)", "distance_to_the_next_valence_band_eV": 0.0}, "structure": {"cell": {"a": 4.154, "b": 12.86, "c": 13.436, "alpha": 78, "beta": 88.62, "gamma": 87.47}, "sites": [["C", "2i", 0.0008, 0.277, 0.455], ["C", "2i", 0.0106, 0.2903, 0.9293], ["C", "2i", 0.0766, 0.364, 0.8405], ["C", "2i", 0.0766, 0.3824, 0.452], ["C", "2i", 0.106, 0.1838, 0.9384], ["C", "2i", 0.1119, 0.2281, 0.3762], ["C", "2i", 0.1625, 0.6733, 0.9843], ["C", "2i", 0.1905, 0.7783, 0.46], ["C", "2i", 0.2404, 0.3311, 0.7608], ["C", "2i", 0.2546, 0.4383, 0.3714], ["C", "2i", 0.2769, 0.1516, 0.859], ["C", "2i", 0.2914, 0.2839, 0.2959], ["C", "2i", 0.3485, 0.2253, 0.7687], ["C", "2i", 0.3621, 0.3893, 0.2928], ["C", "2i", 0.4803, 0.8068, 0.3167], ["C", "2i", 0.4822, 0.9081, 0.3365], ["H", "2i", -0.0031, 0.4466, 0.8333], ["H", "2i", -0.0068, 0.4185, 0.5142], ["H", "2i", 0.0475, 0.1258, 1.0065], ["H", "2i", 0.056, 0.1463, 0.3768], ["H", "2i", 0.2839, 0.3872, 0.6902], ["H", "2i", 0.3088, 0.5204, 0.37], ["H", "2i", 0.3758, 0.2452, 0.2354], ["H", "2i", 0.5029, 0.4325, 0.2297], ["N", "2i", 0.3151, 0.7356, 0.387], ["S", "2i", 0.2708, 0.913, 0.4468], ["S", "2i", 0.3254, 0.9848, 0.7383], ["S", "2i", 0.432, 0.0186, 0.8772], ["F", "2i", 0.0385, 0.3612, 0.0783], ["F", "2i", 0.3266, 0.7524, 0.925], ["F", "2i", 0.3735, 0.5922, 0.0172]], "relaxed_in": "r²SCAN+rVV10", "starting_structure": "a measured one from the Crystallography Open Database"}, "ground_state": {"method": "r²SCAN+rVV10", "program": "dft", "energy_above_hull_meV_per_atom": 270, "magnetic_order": "none"}, "notes_on_the_results": {"notes": ["Electrons, whose edge lies at the zone-boundary point k = (0, 0.5, 0.5): 2.43 mₑ at 27° from [101], 4.06 at 28° from [10−1] and 88 normal to the ac plane, with a harmonic mean of 4.48. Their density-of-states mass, with all bands and valleys, is 3.75 mₑ. At the edge's own wavevector, the next band lies 0.44 eV higher. Among the states within 0.1 eV of the edge, that vertical distance falls to about 0.29 eV.", "Holes, whose edge lies at the zone-boundary point k = (0.5, 0.5, 0): 1.53 mₑ along a, 31.7 along c and 1300 normal to the ac plane, with a harmonic mean of 4.38. Their density-of-states mass, with all bands and valleys, is 6.73 mₑ. Two bands meet at the edge, to within 5 meV.", "The remaining notes are on the crystal's structure and ground state.", "In our tests on crystals of molecules, so narrow a gap in r²SCAN+rVV10 was typically 25 to 40% narrower than HSE06's, which may itself be too narrow."], "on_the_method": {"known_error": "We have no test on crystals of molecules or on bands as narrow as its electrons' and holes', whose masses depend strongly on the functional, and whose real carriers often hop as small polarons."}}, "run_times": {"this_property": ["r²SCAN+rVV10 single point with band energies, 5 runs (62 atoms, 16 k-points): from 12 s (bands at 1 k-point) to 2.2 min (bands at 320 k-points) on 16 vCPUs (Intel Xeon), summing to 4.9 min.", "BoltzTraP2, band interpolation and Boltzmann transport (62 atoms, 4 bands, 297 irreducible k-points): 2 s on 4 vCPUs (Intel Xeon).", "Together these used 79 vCPU-minutes."]}}